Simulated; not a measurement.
{"formula": "Ce2Rh3Si5", "space_group": "Ibam", "property": "magnetic moments under pressure", "method": {"name": "r²SCAN, from cells of slightly less and more volume with the shape and atoms relaxed, at 0 K", "program": "dft", "known_error": "In our tests of r²SCAN on three strongly magnetic metals, the net moment's fall with pressure was within 12% of the measured one in two of them, but three times too small in YFe₂, and in 29 crystals whose d ln m/d ln V was 1 or more, another meta-GGA found no magnetic order in half, and typically differed by a factor of two in the rest."}, "notes": ["The remaining notes are on the crystal's structure and ground state.", "r²SCAN leaves the 4f electron of trivalent Ce at the Fermi level, which can make an insulator a metal. A partly filled 4f shell has several states in r²SCAN, and a calculation can end in one that is up to 0.1 eV per atom above the lowest.", "r²SCAN can give a metal moments that are too large, or that the real one lacks, and can choose the wrong order."], "values": {"log_moment_slope_with_log_volume": null, "hydrostatic_bulk_modulus_GPa": null}, "structure": {"cell": {"a": 9.911, "b": 11.698, "c": 5.835}, "sites": [["Ce", "8j", 0.2314, 0.3689, 0], ["Rh", "4a", 0, 0, 0.25], ["Rh", "8j", 0.1115, 0.6382, 0], ["Si", "4b", 0.5, 0, 0.25], ["Si", "8g", 0, 0.2257, 0.25], ["Si", "8j", 0.1513, 0.1076, 0]], "relaxed_in": "r²SCAN", "starting_structure": "a calculated one from the Materials Project"}, "ground_state": {"method": "r²SCAN", "program": "dft", "energy_above_hull_meV_per_atom": 0, "magnetic_order": "antiferromagnetic"}, "notes_on_the_results": {"notes": ["The moments end in another state, even with no strain, so the numbers that follow may be far off, and don't count as results. With 2% less and more volume (steps of 0.02 in ln V), and the shape and atoms relaxed, in the same magnetic order, the pressure changes by +2.91 and −2.69 GPa, which is a bulk modulus of 140 GPa. Each 1% of volume changes a by 0.28%, b by 0.33% and c by 0.39%. The integral of the spin density's size, which is 0.17 μB per atom, changes by −6.76% when squeezed and by +5.28% when stretched, but some spins turn over, so no slope is given."]}, "run_times": {"this_property": ["r²SCAN relaxation in a fixed cell, 7 runs (40 atoms, 144 k-points, spin-polarised): from 14 min (3 steps) to 22 min (4 steps) on 16 vCPUs (AMD EPYC), summing to 2.1 h.", "r²SCAN relaxation in a fixed cell (40 atoms, 144 k-points, spin-polarised, 4 steps): 88 min on 32 vCPUs (Intel Xeon).", "r²SCAN relaxation in a fixed cell, stopped by an error (40 atoms, 144 k-points, spin-polarised): 17 min on 16 vCPUs (AMD EPYC).", "Together these used 85 vCPU-hours."]}}